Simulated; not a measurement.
{"property": "capture of carriers at a defect's level", "host": "crystalline InGaZnO₄, with Ga and Zn ordered in rows", "formula": "InGaZnO4", "space_group": "P2/m", "defect": "Sn on a site of Ga next to a vacancy of Ga", "symbol": "Sn_Ga–v_Ga", "level": "(+1/0)", "method": "Every value is calculated by DFT, and not measured, in our plane-wave PAW DFT code. Each is under its method's name: the screened hybrid HSE06; DD-r²SCAN, which is r²SCAN with a share of 1/ε∞ = 0.247 of unscreened exact exchange; the middle-range hybrid HISS; or plain r²SCAN, whose gap is too narrow. The cell has 168 sites, on r²SCAN's lattice, with one mean-value k-point and smooth cutoffs centred on 510 eV (HSE06 and HISS) and 540 eV (DD-r²SCAN and r²SCAN). Each charge's start came from a search of many sites, shapes and spins in r²SCAN and HSE06, on an earlier build. HSE06 relaxed those starts. To find two states that a downhill path joins, one charge's structure is then given the other charge and relaxed. Each method relaxed both states at those spins, and followed each along the line through the minima, with closed shells kept unpolarised. Lower electronic states were searched for at both minima's structures, and not at the other points. The points take a looser SCF tolerance than the default, which moved a test's energy by under 0.2 meV. Where the carrier leaves its orbital on the defect, the difference of the two curves is extended as a straight line. Levels have Kumagai and Oba's correction (Phys. Rev. B 89, 195205), and count from that method's own band edges. The ions beyond the cell are added, as a second vibration that a point charge displaces, to the relaxation energies, Huang–Rhys factors, light, barriers and cross-sections. Cross-sections follow Alkauskas, Yan and Van de Walle (Phys. Rev. B 90, 075202), on each method's anharmonic curves. All take HSE06's electron–phonon coupling with the bands within 26 meV of the edge, uncorrected for the cell's charge, and a point charge's Sommerfeld factor at HSE06's harmonic mean mass. That analysis is by our own code. There is no spin–orbit coupling, dispersion term, vibrational entropy or narrowing of the gap by vibrations.", "lab_check": {"result": "This kind missed most of the marks that were set before it was compared with measurements. Only its levels passed. The figures are HSE06's, mostly for Si, Ge and GaN, and no gate oxide or silicon nitride was checked.", "levels": "Passed in HSE06 and DD-r²SCAN, and missed in the other two. 55 of 57 were found, and missed by 0.13 eV on average (10% of the gap), and by up to 0.67. DD-r²SCAN's missed by 0.13, HISS's by 0.18 and r²SCAN's by 0.28. Differences within a host missed by 0.14 eV, which is 90% of their mean size, though those over 0.2 eV had the right sign in 93% of pairs. The only three in oxides (Ga₂O₃ and ZnO) were all about 0.4 eV too shallow (34 to 71% of their depth). HSE06's gaps of GaN and AlN are 8% too narrow, and the other hybrids' 5 to 16% too wide. Oxides' gaps may be further off.", "relaxation_energies": "Missed. 20 were too large by 0.17 eV on average (53% of the measured mean), as an offset and not a factor, and the other hybrids' were larger still. In GaN about 0.07 eV of that comes from how the measured ones are defined. Changes within a host were good to 28%, and those over 0.1 eV had the right sign in 96% of pairs. Ten phonon energies were 37% too low, largely as they leave out the ions beyond the cell.", "light": "Missed. All 16 energies were too low, by 0.45 eV on average (17%; DD-r²SCAN's missed by 12% and HISS's by 11%) and by up to 1.3 in ZnO, though changes over 0.2 eV within a host all had the right sign. Ten widths in GaN were within 11% on average, but their order was unreliable.", "cross_sections": "Missed badly. 30 of 44 got a value. The 16 that release under three times their relaxation energy were off by a median factor of 10, and by up to 10⁵. The other 14 were off by a median factor of about 6,000, and by up to 10¹⁰ or more, nearly all too low, as were all 7 at attractive centres.", "barriers": "Missed. The cross-sections' own had a value for only 11, which missed by 0.02 eV on average, or as much as their size. Of the 16 classical barriers on the curves, 8 were under 0.1 eV, and the rest were 0.12 to 2.3 eV. So a high barrier or a small cross-section here doesn't show that the real capture is slow."}, "known_error": "A random sample, of 69 levels of 25 defects, was repeated in HSE06 in a cell about twice as large, at one k-point. In gaps over 2 eV the levels moved by 0.3% of the gap on average, the relaxation energies by 1.5% of their mean and the barriers by 5% of theirs. In narrower gaps those were 1.3%, 7% and 27%, the last mostly in a few cases. Cross-sections typically moved under twofold, but at worst by over 10⁵ (in Ge). By the later, fuller set of those repeats, about one in nine distances between the minima, and one in seven Huang–Rhys factors, moved by 10% or more. Searching 26 crossings in all coordinates changed their barriers by about 20% of their mean, and lowered 5 by over 0.1 eV. In a small cell, VASP's HSE06 repeated 172 sums of the two relaxation energies to 0.3% of their mean in the wider gaps, and to 0.5% in the narrower. In one more it ended in another electronic state, and was 55% higher. A barrier that rests on an extended curve is rough. Searching 61 defects again, with three times the random moves, found a lower state at 7 of their 183 stable charges (4%).", "definitions": "Q is the mass-weighted distance along the straight line from the higher charge's minimum (x = 0) to the lower's (x = 1). A charge's relaxation energy is its energy at the other's structure above its own minimum. Its phonon energy is from the cell's curvature along Q about that minimum, and its Huang–Rhys factor counts the phonons in its relaxation. A barrier on the curves is the least classical energy at which the two states meet, with the carrier at its band's edge. Tunnelling or a crossing off the line can make a real activation energy far lower, and a repulsive centre's field adds to it. Marcus's is (released − λ)²/4λ, for the mean relaxation energy λ, where the two are within twofold. A capture is inverted if it releases more than the final charge's relaxation energy. Light's energies are vertical ones, between the level and that band's edge. They're given where they lie in the gap and both charges keep the carrier on the defect, and don't show that it glows. A width is at half height, for a Gaussian. It takes one vibration along the line for all those in the cell, and so is narrower than they would give wherever soft and stiff ones both take part. A cross-section is for direct capture by many phonons alone, into one final structure, and is the coefficient over √(3kT/m), with the density-of-states mass. It leaves out capture through excited or hydrogen-like states, other vibrations, Auger capture and light, so a real one can be far larger. The carrier is taken to be in its band, though many oxides trap holes by themselves. A host's atom between the sites, with an empty site beside it, has sometimes just swung aside by about 1 Å, with its bonds whole. A small v is a vacancy.", "notes_with_values_in_HSE06_unless_they_name_another_method": ["Some of these results are doubtful; see the notes after them."], "band_gap_eV": {"HSE06": 3.02, "DD-r²SCAN": 4.08, "HISS": 4.04, "r²SCAN": 1.79}, "level_above_valence_band_eV": {"HSE06": 0.65, "DD-r²SCAN": 1.33, "HISS": 1.24, "r²SCAN": -0.14}, "distance_between_the_minima_u½Å": {"HSE06": 2.93, "DD-r²SCAN": 3.0, "HISS": 3.05, "r²SCAN": 1.68}, "longest_move_of_an_atom_Å": {"HSE06": 0.15, "DD-r²SCAN": 0.15, "HISS": 0.16, "r²SCAN": 0.09}, "part_of_each_relaxation_energy_from_ions_beyond_the_cell_eV": 0.26, "states": [{"charge": 1, "net_spin_μB": 1, "structure_in_HSE06": "One Sn lies on a 5-fold site of Ga, with 5 O at 1.95 to 2.07 Å. A 5-fold site of Ga is empty, 2.97 Å from the Sn.", "relaxation_is_a_rough_one_from_an_extended_curve_in": "HSE06 and r²SCAN", "relaxation_energy_eV": {"HSE06": 0.94, "DD-r²SCAN": 1.11, "HISS": 1.21, "r²SCAN": 0.38}, "phonon_energy_meV": {"HSE06": 26, "DD-r²SCAN": 28, "HISS": 29, "r²SCAN": 18}, "Huang_Rhys_factor": {"HSE06": 30.0, "DD-r²SCAN": 34.0, "HISS": 37.0, "r²SCAN": 10.0}}, {"charge": 0, "net_spin_μB": 2, "structure_in_HSE06": "One Sn lies on a 5-fold site of Ga, with 5 O at 1.94 to 2.07 Å. A 5-fold site of Ga is empty, 3.00 Å from the Sn.", "relaxation_energy_eV": {"HSE06": 0.98, "DD-r²SCAN": 1.18, "HISS": 1.29, "r²SCAN": 0.41}, "phonon_energy_meV": {"HSE06": 29, "DD-r²SCAN": 31, "HISS": 32, "r²SCAN": 23}, "Huang_Rhys_factor": {"HSE06": 28.0, "DD-r²SCAN": 33.0, "HISS": 36.0, "r²SCAN": 10.0}}], "electron_capture": {"reaction": "Sn_Ga–v_Ga(+1) + e⁻ → Sn_Ga–v_Ga(0)", "centre": "attractive", "energy_released_eV": {"HSE06": 2.37, "DD-r²SCAN": 2.75, "HISS": 2.8, "r²SCAN": 1.94}, "barrier_rests_on_an_extended_curve_in": "HSE06, DD-r²SCAN, HISS and r²SCAN", "barrier_on_the_curves_eV": {"HSE06": "0.4 to 0.6, by whether the extension is straight or follows the carrier's eigenvalue, whose 0.4 is usually the nearer", "DD-r²SCAN": "0.4 to 0.5, by whether the extension is straight or follows the carrier's eigenvalue, whose 0.4 is usually the nearer", "r²SCAN": "0.5 to 1.6, by whether the extension is straight or follows the carrier's eigenvalue, whose 0.5 is usually the nearer"}, "Marcus's_barrier_eV": {"HSE06": 0.52, "DD-r²SCAN": 0.56, "HISS": 0.48, "r²SCAN": 1.52}, "emitted_light_eV": {"HSE06": 1.39, "DD-r²SCAN": 1.57, "HISS": 1.51, "r²SCAN": 1.53}, "its_width_at_0_K_eV": {"HSE06": 0.42, "DD-r²SCAN": 0.49, "HISS": 0.51, "r²SCAN": 0.34}, "absorbed_light_that_frees_the_carrier_eV": {"DD-r²SCAN": 3.86, "HISS": 4.01}, "doubts_on_the_cross_section": "An attractive centre often captures much faster through its hydrogen-like states.", "direct_multiphonon_cross_section_at_300_K_cm²": {"HISS": 2.4e-19}, "in_HSE06": {"coupling_eV_per_u½Å": 0.053, "coupling_taken_at": "Sn_Ga–v_Ga(+1)", "Sommerfeld_factor_at_300_K": 6.9}}, "hole_capture": {"reaction": "Sn_Ga–v_Ga(0) + h⁺ → Sn_Ga–v_Ga(+1)", "centre": "neutral", "energy_released_eV": {"HSE06": 0.65, "DD-r²SCAN": 1.33, "HISS": 1.24, "r²SCAN": -0.14}, "barrier_rests_on_an_extended_curve_in": "HSE06, DD-r²SCAN and r²SCAN", "barrier_on_the_curves_eV": {"HSE06": 0.02, "DD-r²SCAN": 0.01, "HISS": 0.0}, "Marcus's_barrier_eV": {"HSE06": 0.02, "DD-r²SCAN": 0.01, "HISS": 0.0, "r²SCAN": 0.18}, "emitted_light_eV": {"DD-r²SCAN": 0.22}, "absorbed_light_that_frees_the_carrier_eV": {"HSE06": 1.63, "DD-r²SCAN": 2.52, "HISS": 2.53, "r²SCAN": 0.26}, "doubts_on_the_cross_section": "The coupling along the line is very weak, as it is where symmetry forbids it, so other vibrations, or a band just past the edge, may carry the capture.", "direct_multiphonon_cross_section_at_300_K_cm²": {"HSE06": 5e-17, "DD-r²SCAN": 9.9e-17, "HISS": 1.3e-16}, "its_range_among_the_hybrids_in_decades": 0.4, "in_HSE06": {"coupling_eV_per_u½Å": 0.002, "coupling_taken_at": "Sn_Ga–v_Ga(+1)", "Sommerfeld_factor_at_300_K": 1.0, "coefficient_at_300_K_cm³_per_s": 4.1e-10, "cross_section_cm²": {"150 K": 6.4e-17, "450 K": 4.2e-17}, "its_activation_energy_near_300_K_eV": -0.01}}, "agreement_between_methods": {"the_level_lies": {"in the gap's lower half": "HSE06, DD-r²SCAN and HISS", "outside the gap": "r²SCAN"}, "the_electron's_capture_is": {"inverted": "HSE06, DD-r²SCAN, HISS and r²SCAN"}, "the_hole's_capture_is": {"not inverted": "HSE06 and r²SCAN", "inverted": "DD-r²SCAN and HISS"}, "range_of_λ_among_the_hybrids_as_percent_of_its_mean": 26}, "atoms_in_HSE06": {"orbital_that_takes_the_carrier": "By Löwdin's projections at x = 0.5 and one k-point, which can make like atoms differ, it has 75% on O6 (mostly p), 6% on O9 (mostly p) and 6% on O10 (mostly p), and 4% on the half of the atoms that is furthest from the defect.", "bonds_and_near_distances_that_change_most_Å_from_+1_to_0": ["O6–In3 2.231 → 2.099", "In2–O6 2.228 → 2.098", "In1–O6 2.250 → 2.124", "Zn2–O7 2.439 → 2.322", "Zn1–O8 2.430 → 2.318", "In1–O11 2.181 → 2.281", "O2–O6 3.246 → 3.335", "O7–O6 3.091 → 3.175", "O1–O6 4.479 → 4.549"], "shortest_distances_between_a_vacancy's_neighbours_Å": ["O–O 3.01 → 3.00 (2.72 in the perfect crystal)", "O–O 3.01 → 3.01 (2.72 in the perfect crystal)", "O–O 2.99 → 3.02 (2.61 in the perfect crystal)", "O–O 3.09 → 3.18 (2.85 in the perfect crystal)", "O–O 3.10 → 3.17 (2.85 in the perfect crystal)", "O–O 3.25 → 3.33 (2.91 in the perfect crystal)"], "columns": "atom | place at x = 0, in Å from the defect's middle | move to x = 1, in Å | moments at x = 0 and 1, in μB | Bader charges likewise", "nearest_atoms": ["Sn1 | -0.80 -0.46 1.17 | -0.02 -0.01 0.02 | 0.00 0.00 | 2.53 2.53", "O1 | 0.89 0.51 1.22 | -0.03 -0.01 0.06 | 0.02 0.01 | -1.29 -1.30", "O2 | -1.02 -0.60 -0.80 | -0.04 -0.02 0.03 | -0.01 0.00 | -1.29 -1.29", "O3 | -2.52 0.58 1.17 | -0.01 0.01 0.03 | 0.00 0.00 | -1.33 -1.34", "O4 | -0.76 -2.48 1.18 | 0.00 -0.01 0.01 | 0.00 0.00 | -1.33 -1.34", "O5 | -0.86 -0.50 3.23 | -0.02 -0.01 0.02 | 0.00 0.00 | -1.32 -1.32", "O6 | 0.80 0.47 -3.26 | 0.03 0.01 -0.01 | -0.82 0.04 | -0.76 -1.25", "O7 | 0.73 2.56 -0.99 | -0.01 0.01 0.10 | 0.79 0.78 | -0.79 -0.80", "O8 | 2.58 -0.65 -0.98 | 0.01 -0.01 0.09 | 0.79 0.77 | -0.79 -0.80", "Zn1 | 2.53 -0.46 1.44 | -0.01 0.00 -0.03 | 0.03 0.03 | 1.36 1.37", "Zn2 | 0.86 2.42 1.44 | -0.01 0.00 -0.02 | 0.02 0.03 | 1.36 1.37", "In1 | -0.92 -0.54 -4.29 | 0.11 0.07 0.08 | -0.01 0.00 | 1.99 1.97", "In2 | 2.50 -0.51 -4.32 | -0.08 0.05 0.05 | -0.01 0.00 | 1.98 1.97", "In3 | 0.81 2.43 -4.32 | 0.00 -0.10 0.06 | -0.01 0.00 | 1.98 1.97", "O9 | -0.81 1.40 -5.24 | -0.06 0.04 -0.05 | -0.05 0.00 | -1.28 -1.31", "O10 | 0.81 -1.41 -5.24 | 0.01 -0.07 -0.05 | -0.04 0.00 | -1.28 -1.31", "O11 | -2.56 -1.48 -5.39 | 0.04 0.03 0.01 | 0.00 0.00 | -1.33 -1.33"]}, "curves_in_HSE06": {"columns": "x | Q in u½Å | the cell's energy in eV above its own minimum, of Sn_Ga–v_Ga(+1) | of Sn_Ga–v_Ga(0). Brackets mark a point that the curve leaves out, as one charge's electrons are changing their state there or before it, and a dash one that wasn't obtained.", "points": ["-1.97 | -5.76 | 2.596 | (4.373)", "-1.44 | -4.20 | 1.396 | (2.970)", "-0.93 | -2.73 | 0.596 | (1.957)", "-0.45 | -1.32 | 0.140 | (1.251)", "0.00 | 0.00 | 0.000 | 0.716", "0.25 | 0.73 | 0.043 | 0.433", "0.50 | 1.46 | 0.172 | 0.203", "0.75 | 2.19 | 0.381 | 0.053", "1.00 | 2.93 | (0.645) | 0.000", "1.41 | 4.13 | (0.922) | 0.155", "1.80 | 5.27 | – | 0.617", "2.19 | 6.41 | – | 1.417", "2.58 | 7.55 | – | 2.620"]}, "host_crystal": {"primitive_cell_Å": ["6.6346 0.0248 0.0275", "-1.6479 2.8543 0.0000", "1.6985 0.9806 8.6074"], "supercell_matrix": [[-2, -3, 1], [0, 3, -1], [-1, -3, -1]], "nearest_image_Å": 13.2, "means_over_directions_in_r²SCAN": {"optical_permittivity": 4.05, "static_permittivity": 11.9, "mean_longitudinal_optical_phonon_meV": 70}, "masses_of_one_band_and_valley_in_HSE06": {"electron": {"density_of_states": 0.25, "harmonic_mean": 0.25}, "hole": {"density_of_states": 2.1, "harmonic_mean": 1.7}}}, "notes_on_the_results": {"notes_with_values_in_HSE06_unless_they_name_another_method": ["This Sn_Ga–v_Ga(+1) lies 0.89 eV above the lowest that was found at that charge, and so is metastable. The level between the two charges' lowest states is at 1.54 eV from the valence band's edge.", "Sn_Ga–v_Ga(+1) has opposed moments, and may be a broken-symmetry stand-in for its true spin state.", "Sn_Ga–v_Ga(0) is never the lowest charge (a negative U), by at least 0.23 eV: +1 and -2 are equal at 1.31 eV from the valence band's edge.", "In the search for starts Sn_Ga–v_Ga(0) had another spin within 0.1 eV, so its spin is undecided.", "In HSE06, DD-r²SCAN, HISS and r²SCAN Sn_Ga–v_Ga(0) changes its electronic state on the way to the conduction band, probably as its remaining hole hops to the carrier's atom. Its curve is extended from before that change.", "In r²SCAN an atom ended over 0.25 Å from its start, so the values are for another structure than HSE06's.", "In r²SCAN the level lies outside the gap, so one of the two charges would give up its carrier to a band."]}, "run_times": ["HSE06 relaxation and search for lower electronic states in our DFT code, 4 runs (167 atoms): 33 to 121 s each on one H100.", "HSE06 in our DFT code: both charges' relaxations, the points of both curves, and the searches for lower electronic states (167 atoms): 325 s on one H100.", "HSE06 relaxation of the perfect supercell, and band edges in the primitive cell, in our DFT code (168 atoms): 20 s on one H200.", "HSE06 electron–phonon couplings with the band edges in our DFT code (167 atoms): 226 s on one H100.", "DD-r²SCAN in our DFT code: both charges' relaxations, the points of both curves, and the searches for lower electronic states (167 atoms): 479 s on one H100.", "DD-r²SCAN relaxation of the perfect supercell, and band edges in the primitive cell, in our DFT code (168 atoms): 27 s on one H200.", "HISS in our DFT code: both charges' relaxations, the points of both curves, and the searches for lower electronic states (167 atoms): 434 s on one H100.", "HISS relaxation of the perfect supercell, and band edges in the primitive cell, in our DFT code (168 atoms): 41 s on one H200.", "r²SCAN in our DFT code: both charges' relaxations, the points of both curves, and the searches for lower electronic states (167 atoms): 1,800 s on 32 vCPUs (AMD EPYC 9755).", "r²SCAN relaxation of the perfect supercell, and band edges in the primitive cell, in our DFT code (168 atoms): 18 s on 32 vCPUs (AMD EPYC)."]}